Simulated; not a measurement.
{"series": "Hf0.5Zr0.5O2 with n La on cation sites, n Al on cation sites and n anion vacancies, in a cell of 32 formula units, stress-free", "what_changes": "the number n", "about": "These values are gathered from the members' own records, and the series may have further members that aren't given here. A pair of members is compared in the methods that have both. The methods disagree on it if two put it in opposite orders, each by more than any stated margin, and it's otherwise too close to tell if one is within that margin. Signs are counted likewise. A percentage is null where the mean size is within the margin. Agreement between methods doesn't show that they're right.", "quantities": [{"quantity": "the monoclinic (P2₁/c) phase's energy over the polar phase's, in meV per formula unit", "methods_and_checks": ["DFT, from structures that the learned potential PET-MAD proposed. Each semilocal functional has its own relaxations, and any other method is a single point on those of r²SCAN+rVV10. The nearest checks against measurements follow, for r²SCAN+rVV10. The tetragonal phase's energy over the monoclinic's at 0 K, against the heats of that change in hot HfO2 and ZrO2: 28% too high on 2 values (mark 30%); the change is 98% off. This missed our marks. Whether the dopants with which one lab found a high remanent polarisation (Y, La, Sr, Ba, Nd, Sm and Er) favour polar over monoclinic HfO2, at 6.25%, more than those with a low one (Al, Ga, In, Mg, Co and Ni): 42 of 42 pairs go the right way. This met our marks. The order within either group wasn't tested. Which way HfO2's phases move with more Y, Sr, Ba, Mg or Ce, against experiment: 5 of 6 go the right way. This met our marks. The wrong one is Mg's."], "members": [{"member": "n = 0 (Hf16Zr16O64)", "r²SCAN+rVV10": -38.9, "r²SCAN": -55.7, "PBEsol": -56.4, "LDA": -44.2, "HSE06": -65.6}, {"member": "n = 1 (Hf15Zr15LaAlO63)", "r²SCAN+rVV10": -20.9, "r²SCAN": -38.4, "PBEsol": -38.5, "LDA": -25.0, "HSE06": -50.8}, {"member": "n = 2 (Hf14Zr14La2Al2O62)", "note": "Its own record lists a doubt. The cell that is listed as the polar phase is strongly distorted, and lies 33% of the way to the tetragonal phase.", "r²SCAN": -27.2, "PBEsol": -27.8, "LDA": -17.5, "HSE06": -36.8}]}, {"quantity": "the tetragonal (P4₂/nmc) phase's energy over the polar phase's, in meV per formula unit", "methods_and_checks": ["DFT, from structures that the learned potential PET-MAD proposed. Each semilocal functional has its own relaxations, and any other method is a single point on those of r²SCAN+rVV10. The nearest checks against measurements follow, for r²SCAN+rVV10. The tetragonal phase's energy over the monoclinic's at 0 K, against the heats of that change in hot HfO2 and ZrO2: 28% too high on 2 values (mark 30%); the change is 98% off. This missed our marks. Whether the dopants with which one lab found a high remanent polarisation (Y, La, Sr, Ba, Nd, Sm and Er) favour polar over monoclinic HfO2, at 6.25%, more than those with a low one (Al, Ga, In, Mg, Co and Ni): 42 of 42 pairs go the right way. This met our marks. The order within either group wasn't tested. Which way HfO2's phases move with more Y, Sr, Ba, Mg or Ce, against experiment: 5 of 6 go the right way. This met our marks. The wrong one is Mg's."], "members": [{"member": "n = 0 (Hf16Zr16O64)", "r²SCAN+rVV10": 53.9, "r²SCAN": 56.4, "PBEsol": 50.5, "LDA": 39.2, "HSE06": 54.2}, {"member": "n = 1 (Hf15Zr15LaAlO63)", "note": "Its own record lists a doubt. The cell that is listed as tetragonal is so only on average. It has distorted with the cell's own period, and only 57% of the Hf and Zr that could have eight bonds keep them. An undistorted tetragonal phase would lie higher.", "r²SCAN+rVV10": 4.3, "r²SCAN": 6.5, "PBEsol": 1.8, "LDA": -6.1, "HSE06": 0.2}, {"member": "n = 2 (Hf14Zr14La2Al2O62)", "note": "Its own record lists a doubt. The cell that is listed as the polar phase is strongly distorted, and lies 33% of the way to the tetragonal phase. The cell that is listed as tetragonal is so only on average. It has distorted with the cell's own period, and only 52% of the Hf and Zr that could have eight bonds keep them. An undistorted tetragonal phase would lie higher.", "r²SCAN": -33.1, "PBEsol": -31.0, "LDA": -40.1, "HSE06": -32.3}]}, {"quantity": "the polar phase's gap, in eV", "methods_and_checks": ["DFT, from structures that the learned potential PET-MAD proposed. Each semilocal functional has its own relaxations, and any other method is a single point on those of r²SCAN+rVV10. The gap counts a defect's level. The nearest checks against measurements follow. The HSE06 gap, against a film of Hf0.5Zr0.5O2: 6% too high on 1 value (mark 10%). This met our marks."], "members": [{"member": "n = 0 (Hf16Zr16O64)", "r²SCAN+rVV10": 4.58, "r²SCAN": 4.58, "PBEsol": 4.03, "LDA": 4.05, "HSE06": 5.72}, {"member": "n = 1 (Hf15Zr15LaAlO63)", "r²SCAN+rVV10": 3.99, "r²SCAN": 4.0, "PBEsol": 3.51, "LDA": 3.5, "HSE06": 5.07}, {"member": "n = 2 (Hf14Zr14La2Al2O62)", "note": "Its own record lists a doubt. The cell that is listed as the polar phase is strongly distorted, and lies 33% of the way to the tetragonal phase.", "r²SCAN+rVV10": 4.03, "r²SCAN": 4.09, "PBEsol": 3.57, "LDA": 3.54, "HSE06": 5.16}], "agreement": {"margin": 0.03, "all methods": {"on_each_member's_sign": {"agree": 3, "disagree": 0}, "on_each_pair's_order": {"agree": 3, "disagree": 0}}, "r²SCAN against r²SCAN+rVV10": {"on_each_member's_sign": {"agree": 3, "disagree": 0}, "on_each_pair's_order": {"agree": 3, "disagree": 0}, "mean_difference": 0.0233, "mean_absolute_difference_as_percent_of_the_mean_size": 0.6, "mean_absolute_difference_in_changes_between_members_as_percent_of_their_mean_size": 10.2}, "PBEsol against r²SCAN+rVV10": {"on_each_member's_sign": {"agree": 3, "disagree": 0}, "on_each_pair's_order": {"agree": 3, "disagree": 0}, "mean_difference": -0.497, "mean_absolute_difference_as_percent_of_the_mean_size": 11.8, "mean_absolute_difference_in_changes_between_members_as_percent_of_their_mean_size": 15.3}, "LDA against r²SCAN+rVV10": {"on_each_member's_sign": {"agree": 3, "disagree": 0}, "on_each_pair's_order": {"agree": 3, "disagree": 0}, "mean_difference": -0.503, "mean_absolute_difference_as_percent_of_the_mean_size": 12.0, "mean_absolute_difference_in_changes_between_members_as_percent_of_their_mean_size": 6.8}, "HSE06 against r²SCAN+rVV10": {"on_each_member's_sign": {"agree": 3, "disagree": 0}, "on_each_pair's_order": {"agree": 3, "disagree": 0}, "mean_difference": 1.12, "mean_absolute_difference_as_percent_of_the_mean_size": 26.6, "mean_absolute_difference_in_changes_between_members_as_percent_of_their_mean_size": 10.2}}}, {"quantity": "the barrier to uniform reversal by the tetragonal structure, in meV per formula unit", "methods_and_checks": ["DFT, from structures that the learned potential PET-MAD proposed. Each semilocal functional has its own relaxations, and any other method is a single point on those of r²SCAN+rVV10. A barrier is its top over the starting state, so it leaves out the larger climb from any lower structure on the way. Barriers have no measured values. The nearest checks against measurements follow, for r²SCAN+rVV10. The steepest slope of a uniform reversal's energy against its polarisation, on the route where it's least, against the coercive fields along c of (111) HfO2 films with Ce, Y or Zr: 7.7 times as large on 5 values (mark 50%). This missed our marks. Films switch by nuclei and moving walls."], "members": [{"member": "n = 0 (Hf16Zr16O64)", "r²SCAN+rVV10": 62.2, "r²SCAN": 61.1, "PBEsol": 59.2, "LDA": 56.9, "HSE06": 59.4}, {"member": "n = 1 (Hf15Zr15LaAlO63)", "r²SCAN+rVV10": 46.2, "r²SCAN": 40.9, "PBEsol": 42.1, "LDA": 44.5, "HSE06": 36.8}, {"member": "n = 2 (Hf14Zr14La2Al2O62)", "note": "No value, as the reversed state relaxed to a structure nearer to the tetragonal phase."}], "agreement": {"margin": 2.0, "all methods": {"on_each_member's_sign": {"agree": 2, "disagree": 0}, "on_each_pair's_order": {"agree": 1, "disagree": 0}}, "r²SCAN against r²SCAN+rVV10": {"on_each_member's_sign": {"agree": 2, "disagree": 0}, "on_each_pair's_order": {"agree": 1, "disagree": 0}, "mean_difference": -3.2, "mean_absolute_difference_as_percent_of_the_mean_size": 5.9, "mean_absolute_difference_in_changes_between_members_as_percent_of_their_mean_size": 26.3}, "PBEsol against r²SCAN+rVV10": {"on_each_member's_sign": {"agree": 2, "disagree": 0}, "on_each_pair's_order": {"agree": 1, "disagree": 0}, "mean_difference": -3.55, "mean_absolute_difference_as_percent_of_the_mean_size": 6.5, "mean_absolute_difference_in_changes_between_members_as_percent_of_their_mean_size": 6.9}, "LDA against r²SCAN+rVV10": {"on_each_member's_sign": {"agree": 2, "disagree": 0}, "on_each_pair's_order": {"agree": 1, "disagree": 0}, "mean_difference": -3.5, "mean_absolute_difference_as_percent_of_the_mean_size": 6.5, "mean_absolute_difference_in_changes_between_members_as_percent_of_their_mean_size": 22.5}, "HSE06 against r²SCAN+rVV10": {"on_each_member's_sign": {"agree": 2, "disagree": 0}, "on_each_pair's_order": {"agree": 1, "disagree": 0}, "mean_difference": -6.1, "mean_absolute_difference_as_percent_of_the_mean_size": 11.3, "mean_absolute_difference_in_changes_between_members_as_percent_of_their_mean_size": 41.3}}}, {"quantity": "the barrier to uniform reversal across the cation planes, in meV per formula unit", "methods_and_checks": ["DFT, from structures that the learned potential PET-MAD proposed. Each semilocal functional has its own relaxations, and any other method is a single point on those of r²SCAN+rVV10. A barrier is its top over the starting state, so it leaves out the larger climb from any lower structure on the way. Barriers have no measured values. The nearest checks against measurements follow, for r²SCAN+rVV10. The steepest slope of a uniform reversal's energy against its polarisation, on the route where it's least, against the coercive fields along c of (111) HfO2 films with Ce, Y or Zr: 7.7 times as large on 5 values (mark 50%). This missed our marks. Films switch by nuclei and moving walls."], "members": [{"member": "n = 0 (Hf16Zr16O64)", "r²SCAN+rVV10": 148.2, "r²SCAN": 161.8, "PBEsol": 152.4, "LDA": 148.3, "HSE06": 181.5}, {"member": "n = 1 (Hf15Zr15LaAlO63)", "r²SCAN+rVV10": 140.6, "r²SCAN": 151.2, "PBEsol": 140.6, "LDA": 138.5, "HSE06": 165.7}, {"member": "n = 2 (Hf14Zr14La2Al2O62)", "note": "No value, as the reversed state relaxed to a structure nearer to the tetragonal phase."}], "agreement": {"margin": 2.0, "all methods": {"on_each_member's_sign": {"agree": 2, "disagree": 0}, "on_each_pair's_order": {"agree": 1, "disagree": 0}}, "r²SCAN against r²SCAN+rVV10": {"on_each_member's_sign": {"agree": 2, "disagree": 0}, "on_each_pair's_order": {"agree": 1, "disagree": 0}, "mean_difference": 12.1, "mean_absolute_difference_as_percent_of_the_mean_size": 8.4, "mean_absolute_difference_in_changes_between_members_as_percent_of_their_mean_size": 39.5}, "PBEsol against r²SCAN+rVV10": {"on_each_member's_sign": {"agree": 2, "disagree": 0}, "on_each_pair's_order": {"agree": 1, "disagree": 0}, "mean_difference": 2.1, "mean_absolute_difference_as_percent_of_the_mean_size": 1.5, "mean_absolute_difference_in_changes_between_members_as_percent_of_their_mean_size": 55.3}, "LDA against r²SCAN+rVV10": {"on_each_member's_sign": {"agree": 2, "disagree": 0}, "on_each_pair's_order": {"agree": 1, "disagree": 0}, "mean_difference": -1.0, "mean_absolute_difference_as_percent_of_the_mean_size": 0.8, "mean_absolute_difference_in_changes_between_members_as_percent_of_their_mean_size": 28.9}, "HSE06 against r²SCAN+rVV10": {"on_each_member's_sign": {"agree": 2, "disagree": 0}, "on_each_pair's_order": {"agree": 1, "disagree": 0}, "mean_difference": 29.2, "mean_absolute_difference_as_percent_of_the_mean_size": 20.2, "mean_absolute_difference_in_changes_between_members_as_percent_of_their_mean_size": 107.9}}}, {"quantity": "the barrier on the lowest free path found, in meV per formula unit", "methods_and_checks": ["DFT, from structures that the learned potential PET-MAD proposed. Each semilocal functional has its own relaxations, and any other method is a single point on those of r²SCAN+rVV10. A barrier is its top over the starting state, so it leaves out the larger climb from any lower structure on the way. On a free path the rows of atoms needn't reverse in step, so its barrier depends on the cell's size. The main method is r²SCAN+rVV10. The other methods have only the saddle that is highest in the main one. Barriers have no measured values. The nearest checks against measurements follow, for r²SCAN+rVV10. The steepest slope of a uniform reversal's energy against its polarisation, on the route where it's least, against the coercive fields along c of (111) HfO2 films with Ce, Y or Zr: 7.7 times as large on 5 values (mark 50%). This missed our marks. Films switch by nuclei and moving walls."], "members": [{"member": "n = 0 (Hf16Zr16O64)", "r²SCAN+rVV10": 56.8, "r²SCAN": 61.4, "PBEsol": 56.3, "LDA": 55.9}, {"member": "n = 1 (Hf15Zr15LaAlO63)", "note": "Its own record lists a doubt. In PBEsol no saddle was found near the free path's top, so it has no value there.", "r²SCAN+rVV10": 33.7, "r²SCAN": 27.1, "LDA": 30.9, "HSE06": 25.3}, {"member": "n = 2 (Hf14Zr14La2Al2O62)", "note": "Not every route had a reversed state to search towards. The free path began as the route with the layers changing roles. Its own record lists a doubt. The cell that is listed as the polar phase is strongly distorted, and lies 33% of the way to the tetragonal phase. On the route with the layers changing roles, in r²SCAN+rVV10, r²SCAN, PBEsol and LDA, an atom ends on another site than its own, as when it fills a vacancy. That hop is part of the route's energies and of the charge that it moves. In PET-MAD the free path passes through a structure 31 meV per formula unit below both polar states. The barrier that is given counts from the start, and the climb out of that structure is larger.", "r²SCAN": 5.0, "PBEsol": 9.8, "LDA": 10.8, "HSE06": 7.2}]}, {"quantity": "the polarisation that reverses by the tetragonal structure, in μC/cm²", "methods_and_checks": ["DFT, from structures that the learned potential PET-MAD proposed. Each semilocal functional has its own relaxations, and any other method is a single point on those of r²SCAN+rVV10. The nearest checks against measurements follow, for r²SCAN+rVV10. The polarisation by the tetragonal route, against spontaneous ones inferred from Y-doped HfO2 films: 12% off on 3 values (mark 20%). This met our marks. That polarisation, against √3 times the remanent one of (111) HfO2 films with Ce, Y or Zr: 2.1 times as large on 5 values (mark 20%); the changes are 46% off; 2 of 2 go the right way. This missed our marks. A remanent value counts only the part of a film that is polar and switches."], "members": [{"member": "n = 0 (Hf16Zr16O64)", "r²SCAN+rVV10": 53.8, "r²SCAN": 52.0, "PBEsol": 54.5, "LDA": 56.7}, {"member": "n = 1 (Hf15Zr15LaAlO63)", "r²SCAN+rVV10": 47.7, "r²SCAN": 45.5, "PBEsol": 48.1, "LDA": 50.4}, {"member": "n = 2 (Hf14Zr14La2Al2O62)", "note": "No value, as the reversed state relaxed to a structure nearer to the tetragonal phase."}], "agreement": {"margin": 0.3, "all methods": {"on_each_member's_sign": {"agree": 2, "disagree": 0}, "on_each_pair's_order": {"agree": 1, "disagree": 0}}, "r²SCAN against r²SCAN+rVV10": {"on_each_member's_sign": {"agree": 2, "disagree": 0}, "on_each_pair's_order": {"agree": 1, "disagree": 0}, "mean_difference": -2.0, "mean_absolute_difference_as_percent_of_the_mean_size": 3.9, "mean_absolute_difference_in_changes_between_members_as_percent_of_their_mean_size": 6.6}, "PBEsol against r²SCAN+rVV10": {"on_each_member's_sign": {"agree": 2, "disagree": 0}, "on_each_pair's_order": {"agree": 1, "disagree": 0}, "mean_difference": 0.55, "mean_absolute_difference_as_percent_of_the_mean_size": 1.1, "mean_absolute_difference_in_changes_between_members_as_percent_of_their_mean_size": 4.9}, "LDA against r²SCAN+rVV10": {"on_each_member's_sign": {"agree": 2, "disagree": 0}, "on_each_pair's_order": {"agree": 1, "disagree": 0}, "mean_difference": 2.8, "mean_absolute_difference_in_changes_between_members_as_percent_of_their_mean_size": 3.3}}}, {"quantity": "the polarisation that reverses across the cation planes, in μC/cm²", "methods_and_checks": ["DFT, from structures that the learned potential PET-MAD proposed. Each semilocal functional has its own relaxations, and any other method is a single point on those of r²SCAN+rVV10. The nearest checks against measurements follow, for r²SCAN+rVV10. The polarisation by the tetragonal route, against spontaneous ones inferred from Y-doped HfO2 films: 12% off on 3 values (mark 20%). This met our marks. That polarisation, against √3 times the remanent one of (111) HfO2 films with Ce, Y or Zr: 2.1 times as large on 5 values (mark 20%); the changes are 46% off; 2 of 2 go the right way. This missed our marks. A remanent value counts only the part of a film that is polar and switches."], "members": [{"member": "n = 0 (Hf16Zr16O64)", "r²SCAN+rVV10": 67.3, "r²SCAN": 68.5, "PBEsol": 67.0, "LDA": 66.7}, {"member": "n = 1 (Hf15Zr15LaAlO63)", "r²SCAN+rVV10": 67.6, "r²SCAN": 68.9, "PBEsol": 67.6, "LDA": 67.5}, {"member": "n = 2 (Hf14Zr14La2Al2O62)", "note": "No value, as the reversed state relaxed to a structure nearer to the tetragonal phase."}], "agreement": {"margin": 0.3, "all methods": {"on_each_member's_sign": {"agree": 2, "disagree": 0}, "on_each_pair's_order": {"agree": 0, "disagree": 0, "too_close_to_tell": 1}}, "r²SCAN against r²SCAN+rVV10": {"on_each_member's_sign": {"agree": 2, "disagree": 0}, "on_each_pair's_order": {"agree": 0, "disagree": 0, "too_close_to_tell": 1}, "mean_difference": 1.25, "mean_absolute_difference_as_percent_of_the_mean_size": 1.9, "mean_absolute_difference_in_changes_between_members_as_percent_of_their_mean_size": null}, "PBEsol against r²SCAN+rVV10": {"on_each_member's_sign": {"agree": 2, "disagree": 0}, "on_each_pair's_order": {"agree": 0, "disagree": 0, "too_close_to_tell": 1}, "mean_difference": -0.15, "mean_absolute_difference_as_percent_of_the_mean_size": 0.2, "mean_absolute_difference_in_changes_between_members_as_percent_of_their_mean_size": null}, "LDA against r²SCAN+rVV10": {"on_each_member's_sign": {"agree": 2, "disagree": 0}, "on_each_pair's_order": {"agree": 0, "disagree": 0, "too_close_to_tell": 1}, "mean_difference": -0.35, "mean_absolute_difference_as_percent_of_the_mean_size": 0.5, "mean_absolute_difference_in_changes_between_members_as_percent_of_their_mean_size": null}}}]}